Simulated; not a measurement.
{"formula": "La7Mo7O30", "space_group": "R-3", "property": "lattice thermal conductivity", "of": {"temperature_K": 600}, "method": {"name": "the phonons' Boltzmann equation with three-phonon, four-phonon and isotope scattering but none by spins, and wave-like tunnelling between branches, on forces from r²SCAN+U", "program": "The DFT code, phono3py 4.13 and FourPhonon 1.3, with our own scripts for the force constants", "known_error": "In our test of r²SCAN near 300 K on 7 crystals with such strongly damped phonons, it was typically a factor of 1.4 from the measured value, and mostly too low. None of those was a metal or a magnet, or held hydrogen."}, "notes": ["The crystal is taken as perfectly ordered, and any mixing of its elements on one kind of site, as in a solid solution, would usually lower the conductivity, and greatly if their masses differ widely.", "The conductivity is a mean over directions, for the perfect lattice as it is at 0 K, whether or not that survives to this temperature.", "The force constants were fitted to the forces in 48 randomly displaced supercells, with Born charges found by perturbation theory with PBEsol+U, on the crystal as relaxed in that, with a U of 4.38 eV on Mo.", "The forces are those of the ferromagnetic state that was calculated, at 0 K. Heat that the spins carry is left out, and so is their scattering of phonons. That scattering would lower the lattice's part, above all where the spins are disordered. In our test at 300 K, MnF₂, MnO and MnTe, and NiO and Fe₂O₃ with a U, came out at 0.7 to 1.4 times their measured conductivities, but Cr₂O₃ at 3.4 times.", "The strongest bonds set the cubic forces' share, which says little of a loosely held atom.", "The carriers' medians are weighted by the heat that each mode carries, and that of the free path needn't be the product of the other two. These medians follow whichever modes still carry the heat, so more scattering can raise them.", "Branches are counted from the lowest at each wavevector.", "The phonons' mesh has 135 wavevectors, and a listed mode's share of the heat is that of all its equivalent wavevectors together. The modes nearest Γ also stand for the longer waves that the mesh misses, so their shares, and those of the lowest frequencies, depend on the mesh.", "Tunnelling between branches is in the conductivity, and is left out of the shares of the heat and of the medians.", "The grains' walls are taken to scatter every phonon. The values by axis within one grain have the bulk crystal's tunnelling.", "An element's sites are numbered in the order in which the structure lists them.", "The heat capacity and the diffusivity too are the vibrations' alone.", "Wavevectors q are in the reciprocal axes of the conventional cell. After ≡ comes the shortest equivalent one.", "The remaining notes are on the crystal's structure and ground state.", "The gap in r²SCAN+U may be too narrow, but a U on Mo or W can also open a gap in a crystal that is really a metal.", "r²SCAN+U can choose the wrong magnetic order, or give one to a crystal that really has none."], "caution": "Some of these results are doubtful; see the notes after them.", "structure": {"cell": {"a": 17.081, "c": 6.873}, "sites": [["La", "3a", 0, 0, 0], ["La", "18f", 0.0137, 0.2168, 0.3295], ["Mo", "3b", 0, 0, 0.5], ["Mo", "18f", 0.0088, 0.1965, 0.8292], ["O", "18f", 0.0373, 0.9279, 0.3048], ["O", "18f", 0.0421, 0.4224, 0.6622], ["O", "18f", 0.0522, 0.5936, 0.9737], ["O", "18f", 0.0557, 0.8831, 0.9595], ["O", "18f", 0.0952, 0.2391, 0.6397]], "relaxed_in": "r²SCAN+U (U = 2.7 eV on Mo)", "starting_structure": "a calculated one from the Materials Project"}, "values": {"conductivity_W_per_m_K": 1.4, "conductivity_by_axis_W_per_m_K": {"a": 1.3, "b": 1.3, "c": 1.6}, "isotopically_pure_conductivity_W_per_m_K": 1.4, "conductivity_in_100_nm_grains_W_per_m_K": 1.3, "conductivity_by_axis_within_one_100_nm_grain_W_per_m_K": {"a": 1.2, "b": 1.2, "c": 1.5}, "frequency_below_which_heat_is_carried_in_100_nm_grains_cm-1": {"50%": 48, "90%": 261}, "percent_of_heat_by_the_lowest_three_branches_in_100_nm_grains": 62, "lattice_thermal_diffusivity_mm2_per_s": 0.48, "isochoric_heat_capacity_MJ_per_m3_K": 2.91, "heat_carriers": {"median_free_path_nm": 11, "median_speed_km_per_s": 2.4, "median_lifetime_ps": 3.9, "percent_of_heat_capacity_that_carries_half_the_heat": 0.39}, "frequency_below_which_heat_is_carried_cm-1": {"50%": 41, "90%": 217}, "percent_of_heat_by_frequency_cm-1": {"0 to 50": 58, "50 to 100": 22, "100 to 150": 7, "150 to 200": 3, "200 to 250": 2, "250 to 300": 1, "300 to 350": 1, "350 to 400": 1, "400 to 450": 2, "over 450": 4}, "percent_of_heat_by_branch": {"1": 29, "2": 23, "3": 16, "4": 2, "5": 1, "6": 1, "7 to 132": 28}, "modes_that_carry_the_most_heat": [{"branch": 3, "at": "q = (1/3, 0, 0)", "equivalent_wavevectors": 6, "frequency_cm-1": 41, "speed_km_per_s": 5.1, "lifetime_ps": 6.7, "percent_of_heat": 11.8}, {"branch": 2, "at": "q = (1/3, 0, 0)", "equivalent_wavevectors": 6, "frequency_cm-1": 23, "speed_km_per_s": 3.0, "lifetime_ps": 14, "percent_of_heat": 8.7}, {"branch": 1, "at": "q = (1/3, 0, 0)", "equivalent_wavevectors": 6, "frequency_cm-1": 18, "speed_km_per_s": 2.4, "lifetime_ps": 20, "percent_of_heat": 8.0}, {"branch": 1, "at": "q = (0, 1/3, 1/5)", "equivalent_wavevectors": 6, "frequency_cm-1": 34, "speed_km_per_s": 2.8, "lifetime_ps": 7.4, "percent_of_heat": 4.2}, {"branch": 1, "at": "q = (1/3, 0, 1/5)", "equivalent_wavevectors": 6, "frequency_cm-1": 34, "speed_km_per_s": 2.6, "lifetime_ps": 6.3, "percent_of_heat": 3.2}, {"branch": 1, "at": "q = (1/3, 1/3, 0)", "equivalent_wavevectors": 6, "frequency_cm-1": 32, "speed_km_per_s": 2.2, "lifetime_ps": 9.9, "percent_of_heat": 2.7}, {"branch": 2, "at": "q = (1/3, 0, 1/5)", "equivalent_wavevectors": 6, "frequency_cm-1": 41, "speed_km_per_s": 3.2, "lifetime_ps": 3.6, "percent_of_heat": 2.7}, {"branch": 1, "at": "q = (0, 0, 1/5)", "equivalent_wavevectors": 2, "frequency_cm-1": 26, "speed_km_per_s": 2.5, "lifetime_ps": 11, "percent_of_heat": 2.4}], "heat_capacity_weighted_anharmonic_linewidth_percent_of_frequency": 5.5, "cubic_forces_at_classical_thermal_displacements_percent_of_harmonic": 21, "four_phonon_percent_of_heat_carrying_phonons_scattering": 11, "tunnelling_percent_of_conductivity": 49}, "ground_state": {"method": "r²SCAN+U", "program": "dft", "energy_above_hull_meV_per_atom": 1, "magnetic_order": "ferromagnetic", "kind_of_order_is_decided_in_this_method": false}, "notes_on_the_results": {"notes": ["The conductivity would be 7% higher without four-phonon scattering, and unchanged in the relaxation-time approximation.", "Our own correction for the longest sound waves, which phono3py's mesh samples poorly, gives 9% of the conductivity.", "Tunnelling isn't calculated again for the mean values without four-phonon scattering, with one isotope of each element and in grains, but is held at 0.68 W/(m K).", "By the fitted force constants, the lowest optical mode at Γ is 65 cm⁻¹, with 74% of its kinetic energy on La (74% on La2), 15% on Mo (15% on Mo2) and 11% on O; and the lowest mode of the waves that double the cell, at q = (0, 1/2, 1) ≡ (1/2, 1/2, 0), is 41 cm⁻¹, moving the atoms mostly along c, with 47% of its kinetic energy on La (38% on La2), 31% on Mo (25% on Mo2) and 22% on O.", "At 600 K its phonons are strongly damped. Heat then also shifts their frequencies, which is left out, and can change the value by a third or more.", "A separate calculation of its harmonic spectrum, by frozen waves, found no imaginary mode at its own wavevectors.", "The remaining notes are on the crystal's structure and ground state.", "The magnetic order is undecided, since the lowest states are too close to rank with confidence.", "The gap depends on the order: in r²SCAN+U and on the same k-points, another state, with opposed spins and no net moment, has a gap that is 0.07 eV wider."]}, "run_times": {"this_property": ["Drawing of randomly displaced supercells: 6 s on 4 vCPUs (Intel Xeon).", "r²SCAN+U single point, 16 runs (spin-polarised): from 5 s (176 atoms, 4 k-points) to 15 s (220 atoms, 12 k-points) on one H100 GPU, summing to 2.0 min.", "r²SCAN+U single point, 5 runs (132 atoms, spin-polarised): from 2.1 min to 13 min (both of those: 4 k-points) on 4 vCPUs, summing to 35 min.", "r²SCAN+U single point (220 atoms, 12 k-points, spin-polarised): 6.3 min on 32 vCPUs (AMD EPYC).", "r²SCAN+U single point, 30 runs (spin-polarised): from 74 s (132 atoms, 6 k-points) to 5.3 min (220 atoms, 3 k-points) on 16 vCPUs, summing to 80 min.", "PBEsol+U single point (44 atoms, 20 k-points, spin-polarised): 3 s on one H100 GPU.", "PBEsol+U single point (44 atoms, 112 k-points, spin-polarised): 86 s on 4 vCPUs (AMD EPYC 9R45).", "PBEsol+U relaxation (44 atoms, 20 k-points, spin-polarised, 10 steps): 6 s on one H100 GPU.", "PBEsol+U single point with band energies (44 atoms, 112 k-points, bands at 33 k-points, spin-polarised): 36 s on 16 vCPUs (AMD EPYC).", "PBEsol+U single point with band energies, 2 runs (44 atoms, 112 k-points, spin-polarised): 2.9 min (bands at 25 k-points) and 3.0 min (bands at 19 k-points) on 4 vCPUs (Intel Xeon 6975P-C).", "PBEsol+U DFPT permittivity and Born charges with their ground state (44 atoms, 54 k-points, 96-point k-mesh for the field's response in a reduced basis, spin-polarised): 10 min on 32 vCPUs (AMD EPYC).", "phono3py and FourPhonon, phonon Boltzmann transport with three-phonon scattering and randomly sampled four-phonon processes, after a fit of force constants to given forces (44 atoms, 135 three-phonon q-points): 9.7 min on 16 vCPUs (Intel Xeon).", "Together these used 36 vCPU-hours and 2.1 min of an H100."]}}